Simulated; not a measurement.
{"material": "monolayer GaSe on Ag(110)", "family": "contacts to monolayer semiconductors", "design": {"channel": "GaSe", "contact": "Ag", "face": "(110)"}, "system": "monolayer GaSe on Ag(110)", "channel": "GaSe", "contact": "Ag", "contact_structure": "fcc", "contact_face": "(110)", "method": "One unstrained sheet on a slab of the contact, relaxed in r²SCAN+rVV10 by our DFT code, with 0.1 eV of Gaussian smearing, from a structure that the learned potential PET-MAD had chosen and relaxed. The Fermi level and the electrostatic potential are from r²SCAN+rVV10 single points in our DFT code. The work of separation is from r²SCAN+rVV10 single points on the whole and its two parts, in our DFT code. The free sheet's HSE06 band edges, from our DFT code, with corrections for spin–orbit coupling and the k-mesh from r²SCAN+rVV10 in VASP 6.6.1 (our patched build), are placed by the electrostatic potential at the sheet's innermost atoms. The values are the cells' weighted mean. The sheet can shift the work function even of this contact's underside, so that is taken from a single point on each bare slab, with the contact's atoms left in place, in r²SCAN+rVV10 in our DFT code. The change in the vacuum level is counted from that bare underside too, so it includes any change that the sheet makes by moving the contact's top atoms.", "check_against_measurements": {"summary": "Against published spectra of 18 monolayers on clean conductors (such as those of Bruix et al.), hole barriers were 0.20 eV off (root mean square, and 0.64 at worst), and the change from one channel to another 0.13 eV off, while three monolayer transistors' electron barriers (Xing et al. and Liu et al.) were 0.16 to 0.63 eV under the calculated ones. The change from one contact to another is much less sure: in those spectra it was 0.23 eV off, no better than predicting no change (0.20), and in devices, mostly of thicker flakes that were calculated as one sheet, it was 0.34 eV off against 0.42, a gain that rests on one laboratory's series, with only 5 of 14 large calculated changes measured at half their size or more. One more measured contact gave no result, as its relaxation didn't settle. A later comparison, with one spectrum each of MoSSe, WSSe, PtTe₂, phosphorene, arsenene and PbI₂ (such as that of Sakano et al.), was worse: their hole barriers were 0.38 eV off (0.73 for phosphorene), and a change of channel 0.41 eV, against 0.73 for predicting none. Beyond those, only the dichalcogenides of Mo and W, PtSe₂, InSe and GaSe were compared. The other properties, the metallic compounds and most of the other contacts weren't.", "properties": {"electron barrier": {"bar": "missed, with an error of 0.23 eV in a change of contact in spectra, against 0.20 for predicting no change, though it met the bar in devices and, over all the spectra, for a change of channel", "least_change_taken_as_resolved": "0.45 eV"}, "hole barrier": {"bar": "missed, with an error of 0.23 eV in a change of contact in spectra, against 0.20 for predicting no change, though it met the bar in devices and, over all the spectra, for a change of channel", "least_change_taken_as_resolved": "0.45 eV"}}, "failed": {"a barrier's change between two contacts, against spectra": "an error in a change of 0.23 eV, against a bar of 0.40 and 0.20 for predicting no change, though it beat that against devices"}}, "limits": "This is an ideal, clean and static contact to an undoped sheet, unlike a metal that is evaporated straight onto one. The free sheet's edges are moved rigidly, which leaves out the contact's screening of the gap and the mixing of their states. Barriers read from transistors can be far lower. Only pure Fe, Co and Ni have spin, and no charge density wave is looked for, though a contact's free top layer can relax into one. A thin slab's work function and the change in its vacuum level swing with its thickness, and the sheet can settle differently on each slab. Here the two slabs' changes are 0.03 eV apart (0.7% of the work function).", "caution": "Some of these results are doubtful; see the notes after them.", "definitions": "The electron barrier is the sheet's conduction edge less the Fermi level, and the hole barrier the Fermi level less its valence edge. The spacing is between the two facing planes of atoms. The work of separation parts the two without letting either relax.", "free_sheet": {"structure": "GaSe type", "lattice_A": [3.75, 3.75], "ionisation_energy_eV": 6.312, "electron_affinity_eV": 3.324}, "values": {"electron_barrier_eV": 0.529, "hole_barrier_eV": 2.459, "work_function_of_slab_underside_eV": 4.171, "vacuum_level_change_on_adding_sheet_eV": -0.29, "rigid_work_of_separation_J_per_m2": 0.535, "spacing_between_outer_planes_A": 2.596}, "cells": [{"contact_thickness": "6 planes", "contact_strains": [0.0384, -0.0017], "area_A2": 146.16, "weight": 0.5, "values": {"electron_barrier_eV": 0.517, "hole_barrier_eV": 2.471, "work_function_of_slab_underside_eV": 4.144, "vacuum_level_change_on_adding_sheet_eV": -0.274, "rigid_work_of_separation_J_per_m2": 0.569, "spacing_between_outer_planes_A": 2.564}, "largest_force_eV_per_A": 0.01, "structure_from_learned_potential": {"cell_A": [[-1.875, 9.743, 0.0], [-15.001, 0.0, 0.0], [0.0, 0.0, 28.5]], "symbols": ["Ga", "Ga", "Se", "Se", "Ga", "Ga", "Se", "Se", "Ga", "Ga", "Se", "Se", "Ga", "Ga", "Se", "Se", "Ga", "Ga", "Se", "Se", "Ga", "Ga", "Se", "Se", "Ga", "Ga", "Se", "Se", "Ga", "Ga", "Se", "Se", "Ga", "Ga", "Se", "Se", "Ga", "Ga", "Se", "Se", "Ga", "Ga", "Se", "Se", "Ga", "Ga", "Se", "Se", "Ag", "Ag", "Ag", "Ag", "Ag", "Ag", "Ag", "Ag", "Ag", "Ag", "Ag", "Ag", "Ag", "Ag", "Ag", "Ag", "Ag", "Ag", "Ag", "Ag", "Ag", "Ag", "Ag", "Ag", "Ag", "Ag", "Ag", "Ag", "Ag", "Ag", "Ag", "Ag", "Ag", "Ag", "Ag", "Ag", "Ag", "Ag", "Ag", "Ag", "Ag", "Ag", "Ag", "Ag", "Ag", "Ag", "Ag", "Ag", "Ag", "Ag", "Ag", "Ag", "Ag", "Ag", "Ag", "Ag", "Ag", "Ag", "Ag", "Ag", "Ag", "Ag", "Ag", "Ag", "Ag", "Ag", "Ag", "Ag", "Ag", "Ag", "Ag", "Ag"], "positions_A": [[-22.295, 6.683, 20.329], [-22.278, 6.674, 17.871], [-22.298, 8.846, 21.494], [-22.294, 8.852, 16.677], [-24.171, 9.926, 20.326], [-24.164, 9.92, 17.876], [-24.173, 12.092, 21.49], [-24.166, 12.091, 16.695], [-26.049, 13.17, 20.328], [-26.049, 13.179, 17.876], [-26.048, 15.338, 21.488], [-26.036, 15.339, 16.676], [-18.543, 6.682, 20.33], [-18.538, 6.682, 17.878], [-18.546, 8.845, 21.499], [-18.546, 8.838, 16.66], [-20.418, 9.927, 20.327], [-20.404, 9.932, 17.871], [-20.422, 12.093, 21.494], [-20.409, 12.09, 16.664], [-22.294, 13.176, 20.328], [-22.274, 13.178, 17.87], [-22.298, 15.342, 21.492], [-22.289, 15.346, 16.662], [-14.799, 6.676, 20.332], [-14.817, 6.676, 17.878], [-14.795, 8.843, 21.495], [-14.799, 8.835, 16.672], [-16.673, 9.927, 20.332], [-16.683, 9.927, 17.875], [-16.669, 12.092, 21.497], [-16.68, 12.091, 16.672], [-18.545, 13.178, 20.332], [-18.548, 13.178, 17.88], [-18.545, 15.341, 21.5], [-18.558, 15.338, 16.664], [-11.05, 6.676, 20.333], [-11.055, 6.675, 17.868], [-11.046, 8.843, 21.49], [-11.044, 8.848, 16.674], [-12.925, 9.926, 20.331], [-12.936, 9.915, 17.875], [-12.92, 12.091, 21.494], [-12.929, 12.094, 16.694], [-14.8, 13.172, 20.331], [-14.817, 13.167, 17.883], [-14.795, 15.339, 21.496], [-14.804, 15.329, 16.688], [-0.013, -0.0, 14.046], [-1.724, 2.433, 14.056], [-5.002, -0.005, 14.05], [-3.433, 4.873, 14.056], [-6.721, 2.441, 14.036], [-9.995, -0.005, 14.04], [-5.152, 7.302, 14.056], [-8.439, 4.881, 14.042], [-11.718, 2.43, 14.037], [-10.155, 7.313, 14.04], [-13.44, 4.877, 14.044], [-15.165, 7.318, 14.05], [-12.501, 0.009, 12.704], [-14.217, 2.442, 12.707], [-2.51, 0.001, 12.707], [-0.933, 4.87, 12.709], [-4.226, 2.432, 12.707], [-7.496, 0.003, 12.7], [-2.658, 7.305, 12.705], [-5.94, 4.864, 12.704], [-9.219, 2.437, 12.701], [-7.653, 7.304, 12.703], [-10.942, 4.869, 12.704], [-12.662, 7.309, 12.704], [-10.001, 0.0, 11.231], [-11.72, 2.436, 11.231], [-15.001, 0.0, 11.231], [-13.438, 4.872, 11.231], [-1.719, 2.436, 11.231], [-5.0, 0.0, 11.231], [-15.157, 7.308, 11.231], [-3.438, 4.872, 11.231], [-6.719, 2.436, 11.231], [-5.157, 7.308, 11.231], [-8.438, 4.872, 11.231], [-10.157, 7.308, 11.231], [-7.5, 0.0, 9.806], [-9.219, 2.436, 9.806], [-12.501, 0.0, 9.806], [-10.938, 4.872, 9.806], [-14.22, 2.436, 9.806], [-2.5, 0.0, 9.806], [-12.657, 7.308, 9.806], [-15.938, 4.872, 9.806], [-4.219, 2.436, 9.806], [-2.656, 7.308, 9.806], [-5.938, 4.872, 9.806], [-7.657, 7.308, 9.806], [-5.0, 0.0, 8.311], [-6.719, 2.436, 8.311], [-10.001, 0.0, 8.311], [-8.438, 4.872, 8.311], [-11.72, 2.436, 8.311], [0.0, 0.0, 8.311], [-10.157, 7.308, 8.311], [-13.438, 4.872, 8.311], [-1.719, 2.436, 8.311], [-15.157, 7.308, 8.311], [-3.438, 4.872, 8.311], [-5.157, 7.308, 8.311], [-2.5, 0.0, 7.0], [-4.219, 2.436, 7.0], [-7.5, 0.0, 7.0], [-5.938, 4.872, 7.0], [-9.219, 2.436, 7.0], [-12.501, 0.0, 7.0], [-7.657, 7.308, 7.0], [-10.938, 4.872, 7.0], [-14.22, 2.436, 7.0], [-12.657, 7.308, 7.0], [-15.938, 4.872, 7.0], [-2.656, 7.308, 7.0]]}, "structure_after_dft": {"cell_A": [[-1.875, 9.743, 0.0], [-15.001, 0.0, 0.0], [0.0, 0.0, 28.5]], "symbols": ["Ga", "Ga", "Se", "Se", "Ga", "Ga", "Se", "Se", "Ga", "Ga", "Se", "Se", "Ga", "Ga", "Se", "Se", "Ga", "Ga", "Se", "Se", "Ga", "Ga", "Se", "Se", "Ga", "Ga", "Se", "Se", "Ga", "Ga", "Se", "Se", "Ga", "Ga", "Se", "Se", "Ga", "Ga", "Se", "Se", "Ga", "Ga", "Se", "Se", "Ga", "Ga", "Se", "Se", "Ag", "Ag", "Ag", "Ag", "Ag", "Ag", "Ag", "Ag", "Ag", "Ag", "Ag", "Ag", "Ag", "Ag", "Ag", "Ag", "Ag", "Ag", "Ag", "Ag", "Ag", "Ag", "Ag", "Ag", "Ag", "Ag", "Ag", "Ag", "Ag", "Ag", "Ag", "Ag", "Ag", "Ag", "Ag", "Ag", "Ag", "Ag", "Ag", "Ag", "Ag", "Ag", "Ag", "Ag", "Ag", "Ag", "Ag", "Ag", "Ag", "Ag", "Ag", "Ag", "Ag", "Ag", "Ag", "Ag", "Ag", "Ag", "Ag", "Ag", "Ag", "Ag", "Ag", "Ag", "Ag", "Ag", "Ag", "Ag", "Ag", "Ag", "Ag", "Ag"], "positions_A": [[-22.254, 6.708, 20.225], [-22.238, 6.695, 17.789], [-22.251, 8.872, 21.384], [-22.257, 8.888, 16.634], [-24.138, 9.95, 20.246], [-24.14, 9.942, 17.816], [-24.125, 12.123, 21.388], [-24.133, 12.119, 16.665], [-26.015, 13.197, 20.253], [-26.029, 13.202, 17.821], [-26.008, 15.372, 21.388], [-26.005, 15.355, 16.618], [-18.509, 6.709, 20.216], [-18.503, 6.718, 17.78], [-18.512, 8.866, 21.389], [-18.512, 8.873, 16.571], [-20.374, 9.958, 20.222], [-20.359, 9.974, 17.787], [-20.384, 12.118, 21.391], [-20.371, 12.123, 16.577], [-22.247, 13.208, 20.224], [-22.227, 13.218, 17.787], [-22.256, 15.37, 21.385], [-22.248, 15.384, 16.574], [-14.775, 6.703, 20.244], [-14.805, 6.698, 17.81], [-14.773, 8.868, 21.404], [-14.779, 8.847, 16.6], [-16.64, 9.953, 20.229], [-16.654, 9.954, 17.79], [-16.652, 12.111, 21.408], [-16.652, 12.114, 16.593], [-18.512, 13.202, 20.227], [-18.514, 13.208, 17.791], [-18.523, 15.362, 21.397], [-18.531, 15.361, 16.576], [-11.015, 6.704, 20.237], [-11.032, 6.693, 17.795], [-11.011, 8.866, 21.404], [-11.019, 8.871, 16.609], [-12.894, 9.945, 20.253], [-12.916, 9.916, 17.817], [-12.888, 12.113, 21.41], [-12.916, 12.106, 16.669], [-14.774, 13.193, 20.264], [-14.807, 13.176, 17.837], [-14.766, 15.37, 21.399], [-14.794, 15.336, 16.651], [-0.031, 0.005, 14.053], [-1.726, 2.424, 14.059], [-5.011, -0.027, 14.049], [-3.419, 4.857, 14.059], [-6.734, 2.426, 14.036], [-9.987, -0.001, 14.038], [-5.149, 7.281, 14.061], [-8.446, 4.877, 14.036], [-11.699, 2.442, 14.041], [-10.154, 7.316, 14.034], [-13.429, 4.901, 14.048], [-15.169, 7.344, 14.058], [-12.506, 0.018, 12.754], [-14.215, 2.446, 12.766], [-2.516, -0.01, 12.748], [-0.926, 4.875, 12.757], [-4.228, 2.424, 12.759], [-7.494, -0.003, 12.73], [-2.657, 7.302, 12.744], [-5.935, 4.858, 12.753], [-9.218, 2.438, 12.734], [-7.648, 7.297, 12.738], [-10.943, 4.879, 12.736], [-12.666, 7.322, 12.74], [-10.001, 0.0, 11.28], [-11.72, 2.436, 11.28], [-15.001, 0.0, 11.28], [-13.438, 4.872, 11.28], [-1.719, 2.436, 11.28], [-5.0, 0.0, 11.28], [-15.157, 7.308, 11.28], [-3.438, 4.872, 11.28], [-6.719, 2.436, 11.28], [-5.157, 7.308, 11.28], [-8.438, 4.872, 11.28], [-10.157, 7.308, 11.28], [-7.5, 0.0, 9.9], [-9.219, 2.436, 9.9], [-12.501, 0.0, 9.9], [-10.938, 4.872, 9.9], [-14.22, 2.436, 9.9], [-2.5, 0.0, 9.9], [-12.657, 7.308, 9.9], [-15.938, 4.872, 9.9], [-4.219, 2.436, 9.9], [-2.656, 7.308, 9.9], [-5.938, 4.872, 9.9], [-7.657, 7.308, 9.9], [-5.0, 0.0, 8.422], [-6.719, 2.436, 8.422], [-10.001, 0.0, 8.422], [-8.438, 4.872, 8.422], [-11.72, 2.436, 8.422], [0.0, 0.0, 8.422], [-10.157, 7.308, 8.422], [-13.438, 4.872, 8.422], [-1.719, 2.436, 8.422], [-15.157, 7.308, 8.422], [-3.438, 4.872, 8.422], [-5.157, 7.308, 8.422], [-2.5, 0.0, 7.132], [-4.219, 2.436, 7.132], [-7.5, 0.0, 7.132], [-5.938, 4.872, 7.132], [-9.219, 2.436, 7.132], [-12.501, 0.0, 7.132], [-7.657, 7.308, 7.132], [-10.938, 4.872, 7.132], [-14.22, 2.436, 7.132], [-12.657, 7.308, 7.132], [-15.938, 4.872, 7.132], [-2.656, 7.308, 7.132]]}}, {"contact_thickness": "7 planes", "contact_strains": [0.0384, -0.0017], "area_A2": 146.16, "weight": 0.5, "values": {"electron_barrier_eV": 0.54, "hole_barrier_eV": 2.448, "work_function_of_slab_underside_eV": 4.198, "vacuum_level_change_on_adding_sheet_eV": -0.305, "rigid_work_of_separation_J_per_m2": 0.502, "spacing_between_outer_planes_A": 2.628}, "largest_force_eV_per_A": 0.034, "structure_from_learned_potential": {"cell_A": [[-1.875, 9.743, 0.0], [-15.001, 0.0, 0.0], [0.0, 0.0, 29.921]], "symbols": ["Ga", "Ga", "Se", "Se", "Ga", "Ga", "Se", "Se", "Ga", "Ga", "Se", "Se", "Ga", "Ga", "Se", "Se", "Ga", "Ga", "Se", "Se", "Ga", "Ga", "Se", "Se", "Ga", "Ga", "Se", "Se", "Ga", "Ga", "Se", "Se", "Ga", "Ga", "Se", "Se", "Ga", "Ga", "Se", "Se", "Ga", "Ga", "Se", "Se", "Ga", "Ga", "Se", "Se", "Ag", "Ag", "Ag", "Ag", "Ag", "Ag", "Ag", "Ag", "Ag", "Ag", "Ag", "Ag", "Ag", "Ag", "Ag", "Ag", "Ag", "Ag", "Ag", "Ag", "Ag", "Ag", "Ag", "Ag", "Ag", "Ag", "Ag", "Ag", "Ag", "Ag", "Ag", "Ag", "Ag", "Ag", "Ag", "Ag", "Ag", "Ag", "Ag", "Ag", "Ag", "Ag", "Ag", "Ag", "Ag", "Ag", "Ag", "Ag", "Ag", "Ag", "Ag", "Ag", "Ag", "Ag", "Ag", "Ag", "Ag", "Ag", "Ag", "Ag", "Ag", "Ag", "Ag", "Ag", "Ag", "Ag", "Ag", "Ag", "Ag", "Ag", "Ag", "Ag", "Ag", "Ag", "Ag", "Ag", "Ag", "Ag", "Ag", "Ag", "Ag", "Ag", "Ag", "Ag"], "positions_A": [[-13.349, 8.354, 21.736], [-13.325, 8.357, 19.277], [-13.357, 10.518, 22.9], [-13.333, 10.521, 18.07], [-15.231, 11.598, 21.741], [-15.211, 11.583, 19.282], [-15.231, 13.764, 22.898], [-15.227, 13.772, 18.106], [-17.117, 14.837, 21.745], [-17.117, 14.825, 19.294], [-17.107, 17.011, 22.894], [-17.109, 17.011, 18.139], [-9.604, 8.359, 21.737], [-9.585, 8.358, 19.28], [-9.613, 10.518, 22.916], [-9.606, 10.521, 18.062], [-11.476, 11.607, 21.737], [-11.451, 11.601, 19.281], [-11.484, 13.766, 22.912], [-11.475, 13.762, 18.068], [-13.349, 14.848, 21.735], [-13.325, 14.851, 19.28], [-13.357, 17.013, 22.903], [-13.334, 17.007, 18.076], [-5.864, 8.348, 21.755], [-5.892, 8.338, 19.306], [-5.86, 10.514, 22.922], [-5.885, 10.495, 18.095], [-7.737, 11.596, 21.751], [-7.752, 11.594, 19.3], [-7.736, 13.763, 22.915], [-7.745, 13.743, 18.077], [-9.609, 14.847, 21.741], [-9.607, 14.85, 19.284], [-9.614, 17.011, 22.914], [-9.609, 17.006, 18.07], [-2.123, 8.342, 21.749], [-2.138, 8.343, 19.298], [-2.11, 10.516, 22.898], [-2.104, 10.507, 18.111], [-3.998, 11.592, 21.744], [-4.019, 11.589, 19.281], [-3.988, 13.758, 22.909], [-3.992, 13.758, 18.086], [-5.867, 14.842, 21.746], [-5.892, 14.83, 19.286], [-5.862, 17.004, 22.92], [-5.885, 17.007, 18.101], [-0.0, 0.022, 15.463], [-1.715, 2.457, 15.462], [-4.986, 0.005, 15.492], [-3.43, 4.868, 15.458], [-6.73, 2.441, 15.494], [-10.0, 0.005, 15.48], [-5.136, 7.298, 15.477], [-8.472, 4.867, 15.488], [-11.717, 2.43, 15.474], [-10.178, 7.31, 15.481], [-13.434, 4.863, 15.47], [-15.157, 7.311, 15.462], [-12.503, -0.007, 14.129], [-14.214, 2.437, 14.122], [-2.501, 0.002, 14.138], [-0.925, 4.883, 14.121], [-4.231, 2.438, 14.14], [-7.488, -0.007, 14.149], [-2.647, 7.316, 14.126], [-5.955, 4.881, 14.15], [-9.216, 2.428, 14.136], [-7.658, 7.31, 14.156], [-10.947, 4.87, 14.131], [-12.667, 7.305, 14.129], [-10.001, 0.0, 12.668], [-11.72, 2.436, 12.668], [-15.001, 0.0, 12.668], [-13.438, 4.872, 12.668], [-1.719, 2.436, 12.668], [-5.0, 0.0, 12.668], [-15.157, 7.308, 12.668], [-3.438, 4.872, 12.668], [-6.719, 2.436, 12.668], [-5.157, 7.308, 12.668], [-8.438, 4.872, 12.668], [-10.157, 7.308, 12.668], [-7.5, 0.0, 11.215], [-9.219, 2.436, 11.215], [-12.501, 0.0, 11.215], [-10.938, 4.872, 11.215], [-14.22, 2.436, 11.215], [-2.5, 0.0, 11.215], [-12.657, 7.308, 11.215], [-15.938, 4.872, 11.215], [-4.219, 2.436, 11.215], [-2.656, 7.308, 11.215], [-5.938, 4.872, 11.215], [-7.657, 7.308, 11.215], [-5.0, 0.0, 9.809], [-6.719, 2.436, 9.809], [-10.001, 0.0, 9.809], [-8.438, 4.872, 9.809], [-11.72, 2.436, 9.809], [0.0, 0.0, 9.809], [-10.157, 7.308, 9.809], [-13.438, 4.872, 9.809], [-1.719, 2.436, 9.809], [-15.157, 7.308, 9.809], [-3.438, 4.872, 9.809], [-5.157, 7.308, 9.809], [-2.5, 0.0, 8.288], [-4.219, 2.436, 8.288], [-7.5, 0.0, 8.288], [-5.938, 4.872, 8.288], [-9.219, 2.436, 8.288], [-12.501, 0.0, 8.288], [-7.657, 7.308, 8.288], [-10.938, 4.872, 8.288], [-14.22, 2.436, 8.288], [-12.657, 7.308, 8.288], [-15.938, 4.872, 8.288], [-2.656, 7.308, 8.288], [0.0, 0.0, 7.0], [-1.719, 2.436, 7.0], [-5.0, 0.0, 7.0], [-3.438, 4.872, 7.0], [-6.719, 2.436, 7.0], [-10.001, 0.0, 7.0], [-5.157, 7.308, 7.0], [-8.438, 4.872, 7.0], [-11.72, 2.436, 7.0], [-10.157, 7.308, 7.0], [-13.438, 4.872, 7.0], [-15.157, 7.308, 7.0]]}, "structure_after_dft": {"cell_A": [[-1.875, 9.743, 0.0], [-15.001, 0.0, 0.0], [0.0, 0.0, 29.921]], "symbols": ["Ga", "Ga", "Se", "Se", "Ga", "Ga", "Se", "Se", "Ga", "Ga", "Se", "Se", "Ga", "Ga", "Se", "Se", "Ga", "Ga", "Se", "Se", "Ga", "Ga", "Se", "Se", "Ga", "Ga", "Se", "Se", "Ga", "Ga", "Se", "Se", "Ga", "Ga", "Se", "Se", "Ga", "Ga", "Se", "Se", "Ga", "Ga", "Se", "Se", "Ga", "Ga", "Se", "Se", "Ag", "Ag", "Ag", "Ag", "Ag", "Ag", "Ag", "Ag", "Ag", "Ag", "Ag", "Ag", "Ag", "Ag", "Ag", "Ag", "Ag", "Ag", "Ag", "Ag", "Ag", "Ag", "Ag", "Ag", "Ag", "Ag", "Ag", "Ag", "Ag", "Ag", "Ag", "Ag", "Ag", "Ag", "Ag", "Ag", "Ag", "Ag", "Ag", "Ag", "Ag", "Ag", "Ag", "Ag", "Ag", "Ag", "Ag", "Ag", "Ag", "Ag", "Ag", "Ag", "Ag", "Ag", "Ag", "Ag", "Ag", "Ag", "Ag", "Ag", "Ag", "Ag", "Ag", "Ag", "Ag", "Ag", "Ag", "Ag", "Ag", "Ag", "Ag", "Ag", "Ag", "Ag", "Ag", "Ag", "Ag", "Ag", "Ag", "Ag", "Ag", "Ag", "Ag", "Ag"], "positions_A": [[-13.347, 8.35, 21.688], [-13.334, 8.358, 19.255], [-13.35, 10.518, 22.84], [-13.345, 10.52, 18.044], [-15.228, 11.598, 21.687], [-15.218, 11.583, 19.254], [-15.225, 13.762, 22.847], [-15.235, 13.775, 18.096], [-17.115, 14.84, 21.711], [-17.12, 14.821, 19.283], [-17.101, 17.015, 22.853], [-17.115, 17.004, 18.136], [-9.604, 8.349, 21.673], [-9.592, 8.357, 19.243], [-9.612, 10.51, 22.837], [-9.609, 10.518, 18.04], [-11.478, 11.597, 21.666], [-11.465, 11.601, 19.234], [-11.478, 13.755, 22.837], [-11.476, 13.77, 18.048], [-13.349, 14.844, 21.682], [-13.334, 14.853, 19.252], [-13.35, 17.008, 22.843], [-13.342, 17.009, 18.06], [-5.866, 8.345, 21.7], [-5.882, 8.338, 19.274], [-5.866, 10.515, 22.85], [-5.883, 10.492, 18.073], [-7.739, 11.594, 21.681], [-7.75, 11.597, 19.253], [-7.741, 13.757, 22.844], [-7.742, 13.748, 18.049], [-9.608, 14.843, 21.674], [-9.604, 14.851, 19.243], [-9.617, 17.002, 22.847], [-9.607, 17.009, 18.052], [-2.119, 8.343, 21.716], [-2.133, 8.336, 19.29], [-2.109, 10.523, 22.846], [-2.108, 10.493, 18.1], [-3.992, 11.596, 21.69], [-4.01, 11.588, 19.254], [-3.993, 13.758, 22.859], [-3.988, 13.754, 18.063], [-5.864, 14.843, 21.692], [-5.88, 14.827, 19.257], [-5.87, 17.003, 22.866], [-5.88, 17.004, 18.088], [-0.006, 0.024, 15.437], [-1.727, 2.463, 15.425], [-4.979, 0.014, 15.456], [-3.436, 4.879, 15.429], [-6.727, 2.448, 15.459], [-9.996, -0.01, 15.439], [-5.134, 7.309, 15.451], [-8.472, 4.864, 15.453], [-11.71, 2.416, 15.434], [-10.179, 7.296, 15.45], [-13.437, 4.85, 15.441], [-15.16, 7.306, 15.44], [-12.506, -0.011, 14.121], [-14.218, 2.436, 14.116], [-2.498, 0.005, 14.117], [-0.93, 4.884, 14.114], [-4.231, 2.444, 14.116], [-7.486, -0.008, 14.138], [-2.648, 7.318, 14.12], [-5.953, 4.883, 14.135], [-9.212, 2.427, 14.115], [-7.656, 7.31, 14.155], [-10.947, 4.866, 14.114], [-12.669, 7.298, 14.124], [-10.001, 0.0, 12.667], [-11.72, 2.436, 12.667], [-15.001, 0.0, 12.667], [-13.438, 4.872, 12.667], [-1.719, 2.436, 12.667], [-5.0, 0.0, 12.667], [-15.157, 7.308, 12.667], [-3.438, 4.872, 12.667], [-6.719, 2.436, 12.667], [-5.157, 7.308, 12.667], [-8.438, 4.872, 12.667], [-10.157, 7.308, 12.667], [-7.5, 0.0, 11.239], [-9.219, 2.436, 11.239], [-12.501, 0.0, 11.239], [-10.938, 4.872, 11.239], [-14.22, 2.436, 11.239], [-2.5, 0.0, 11.239], [-12.657, 7.308, 11.239], [-15.938, 4.872, 11.239], [-4.219, 2.436, 11.239], [-2.656, 7.308, 11.239], [-5.938, 4.872, 11.239], [-7.657, 7.308, 11.239], [-5.0, 0.0, 9.846], [-6.719, 2.436, 9.846], [-10.001, 0.0, 9.846], [-8.438, 4.872, 9.846], [-11.72, 2.436, 9.846], [0.0, 0.0, 9.846], [-10.157, 7.308, 9.846], [-13.438, 4.872, 9.846], [-1.719, 2.436, 9.846], [-15.157, 7.308, 9.846], [-3.438, 4.872, 9.846], [-5.157, 7.308, 9.846], [-2.5, 0.0, 8.348], [-4.219, 2.436, 8.348], [-7.5, 0.0, 8.348], [-5.938, 4.872, 8.348], [-9.219, 2.436, 8.348], [-12.501, 0.0, 8.348], [-7.657, 7.308, 8.348], [-10.938, 4.872, 8.348], [-14.22, 2.436, 8.348], [-12.657, 7.308, 8.348], [-15.938, 4.872, 8.348], [-2.656, 7.308, 8.348], [0.0, 0.0, 7.062], [-1.719, 2.436, 7.062], [-5.0, 0.0, 7.062], [-3.438, 4.872, 7.062], [-6.719, 2.436, 7.062], [-10.001, 0.0, 7.062], [-5.157, 7.308, 7.062], [-8.438, 4.872, 7.062], [-11.72, 2.436, 7.062], [-10.157, 7.308, 7.062], [-13.438, 4.872, 7.062], [-15.157, 7.308, 7.062]]}}], "notes_on_the_results": {"notes": ["some of the sheet's atoms lie about a bond's length from the contact's, so mixed states may lie in its gap"]}, "run_times": ["starting structure from the learned potential PET-MAD, 2 runs (120 to 132 atoms): 36 to 41 s each on 16 vCPUs (AMD EPYC, Intel Xeon).", "r²SCAN+rVV10 relaxation in our DFT code, 2 runs (120 to 132 atoms): 831 to 924 s each on 60 vCPUs (AMD EPYC).", "r²SCAN+rVV10 single point in our DFT code, 2 runs (120 to 132 atoms): 304 to 317 s each on 60 vCPUs (AMD EPYC).", "r²SCAN+rVV10 single points on the whole and its two parts in our DFT code, 2 runs (120 to 132 atoms): 200 to 518 s each on 60 vCPUs (AMD EPYC).", "single point in r²SCAN+rVV10, in our DFT code, 2 runs (72 to 84 atoms): 102 to 346 s each on 16 vCPUs (AMD EPYC, Intel Xeon)."]}